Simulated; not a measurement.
{"formula": "MgCoSnF6", "space_group": "P312", "property": "band gap", "method": {"name": "HSE06, without phonons or spin–orbit coupling, but for the values that name the coupling", "program": "dft", "known_error": "In our tests on 44 magnetic insulators of 3d metals, HSE06 missed the measured gap, mostly an edge of absorption, by 0.7 eV on average, and was usually too wide."}, "notes": ["Whether the gap is direct is judged in the zone of the magnetic cell, which is twice as large as the crystal's primitive cell and folds its bands.", "Excitations within a partly filled d shell can absorb light far below this gap.", "That is with the moments along c, and is only an estimate, since a magnet's band edges may be other states in the two methods.", "The remaining notes are on the crystal's structure and ground state.", "r²SCAN+U can choose the wrong magnetic order, or give one to a crystal that really has none."], "caution": "The crystal's structure or ground state is in some doubt; see the notes after the results.", "values": {"band_gap_eV": 4.78, "gap_type": "indirect, but nearly direct", "least_direct_gap_eV": 4.8, "band_gap_with_spin_orbit_eV": 4.77, "sizes_of_the_largest_moments_within_atomic_spheres_μB": {"Co": 2.66}}, "structure": {"cell": {"a": 5.324, "c": 5.084}, "sites": [["Mg", "1a", 0, 0, 0], ["Co", "1c", "1/3", "2/3", 0], ["Sn", "1f", "2/3", "1/3", 0.5], ["F", "6l", 0.0241, 0.3256, 0.7878]], "relaxed_in": "r²SCAN+U (U = 2.3 eV on Co)", "starting_structure": "a calculated one from the Alexandria database"}, "ground_state": {"method": "r²SCAN+U", "program": "dft", "energy_above_hull_meV_per_atom": 65, "band_gap_eV": 3.57, "band_gap_with_spin_orbit_eV": 3.56, "magnetic_order": "antiferromagnetic", "kind_of_order_is_decided_in_this_method": false}, "notes_on_the_results": {"notes": ["The gap with spin–orbit coupling is HSE06's, less the 0.01 eV that the coupling takes from the gap in r²SCAN+U on this structure.", "The remaining notes are on the crystal's structure and ground state.", "The magnetic order is undecided, since the lowest states are too close to rank with confidence."]}, "run_times": {"this_property": ["HSE06 single point with band energies (18 atoms, 24 k-points, bands at 4 k-points, spin-polarised): 73 s on 16 vCPUs (AMD EPYC)."]}}